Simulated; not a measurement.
{"formula": "Cs3ZnH5", "space_group": "I4/mcm", "property": "electric field gradients and quadrupole couplings", "method": {"name": "r²SCAN", "program": "dft", "known_error": "In our tests on 74 crystals, 83 quadrupole couplings of various elements lay typically 10% from the measured ones, and within 25% four times in five, though small ones can be far off."}, "notes": ["The gradients are for atoms at rest. Vzz is the tensor's principal value of largest size. A coupling is the size of eQVzz/h, for the isotope's tabulated quadrupole moment Q (Stone, IAEA, INDC(NDS)-0833, 2021). A site's number counts its element's sites in the structure's order.", "Our tests had no ²H.", "The remaining notes are on the crystal's structure and ground state.", "The gap in r²SCAN is typically 20 to 30% too narrow, by our tests."], "values": {"sites": {"Cs1": {"Vzz_1e21_V_per_m2": -4.76, "asymmetry": 0.0, "isotope": "133Cs", "quadrupole_coupling_size_MHz": 0.394, "highest_NQR_line_MHz": 0.085}, "Cs2": {"Vzz_1e21_V_per_m2": -4.99, "asymmetry": 0.28, "isotope": "133Cs", "quadrupole_coupling_size_MHz": 0.414, "highest_NQR_line_MHz": 0.088}, "Zn": {"Vzz_1e21_V_per_m2": -0.71, "asymmetry": 0.0, "Vzz_axis": "along c", "isotope": "67Zn", "quadrupole_coupling_size_MHz": 2.1, "highest_NQR_line_MHz": 0.629}, "H1": {"Vzz_1e21_V_per_m2": 0.0}, "H2": {"Vzz_1e21_V_per_m2": 0.69, "asymmetry": 0.01, "isotope": "2H", "quadrupole_coupling_size_MHz": 0.048, "highest_NQR_line_MHz": 0.036}}}, "structure": {"cell": {"a": 8.246, "c": 12.206}, "sites": [["Cs", "4a", 0, 0, 0.25], ["Cs", "8h", 0.1781, 0.6781, 0], ["Zn", "4b", 0, 0.5, 0.25], ["H", "4c", 0, 0, 0], ["H", "16l", 0.1149, 0.6149, 0.3297]], "relaxed_in": "r²SCAN", "starting_structure": "a calculated one from the Materials Project"}, "ground_state": {"method": "r²SCAN", "program": "dft", "energy_above_hull_meV_per_atom": 0, "magnetic_order": "none"}, "notes_on_the_results": {"notes": ["At H1, Vzz is under 0.005 in size, and is counted as zero."]}, "run_times": {"this_property": ["r²SCAN single point with electric field gradients (18 atoms, 5×5×5 k-mesh): 13 s on 4 vCPUs (AMD EPYC)."]}}